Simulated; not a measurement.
{"formula": "AgCuFe2O4", "space_group": "P-6m2", "property": "magnetic ground state among collinear orders", "method": {"name": "r²SCAN+U (U = 2.5 eV on Fe)", "program": "dft", "known_error": "On oxides and halides with a U in our tests, it told rightly whether a magnet has a net moment or is an antiferromagnet in 158 of 184, missed measured ordered moments by 0.3 μB on average, and gave an order to 10 of 11 that really have none. Its competing phases and elements may have used any of our builds. Put on one zero, their energies agreed within 0.13 meV per atom in nine of ten, but about one magnetic run in fifty ended in another state."}, "notes": ["The moments are spins alone, and a site's is that within a sphere whose radius is about 0.4 of its atom's shortest bond.", "A label such as O1 counts that element's sites, in the structure's order.", "r²SCAN binds monovalent Cu in oxides too weakly against divalent Cu and the metal, by about 0.1 eV for each Cu atom in our test against measurement. So it makes Cu₂O unstable against CuO and Cu, though the real one is stable.", "In our tests on oxides, the gap in r²SCAN with a U missed measured ones by 0.5 eV on average, and was about as often too wide as too narrow."], "caution": "Some of these results are doubtful; see the notes after them.", "values": {"magnetic_order": "antiferromagnetic", "kind_of_order_is_decided_in_this_method": true, "net_moment_μB_per_formula_unit": 0.0, "site_moments_μB": {"Fe": [4.0, -4.0], "O1": [0.27, -0.27, 0.09, -0.09], "O2": [0.26, -0.26, 0.09, -0.09]}, "list_of_orders": [{"order": "the ground state's order (spins opposed in 1/3 of the Fe–Fe pairs at 3.04 Å, all at 5.73 Å and all at 6.23 Å)", "energy_meV_per_magnetic_atom": -11.6}, {"order": "spins opposed in 1/3 of the Fe–Fe pairs at 3.04 Å, all at 5.73 Å and none at 6.23 Å", "energy_meV_per_magnetic_atom": -10.8}, {"order": "spins opposed in 2/3 of the Fe–Fe pairs at 3.04 Å, all at 5.73 Å and all at 6.23 Å", "energy_meV_per_magnetic_atom": -7.6}, {"order": "spins opposed in none of the Fe–Fe pairs at 3.04 Å, all at 5.73 Å and all at 6.23 Å", "energy_meV_per_magnetic_atom": -6.9}, {"order": "parallel spins", "energy_meV_per_magnetic_atom": 0}]}, "structure": {"cell": {"a": 3.042, "c": 11.935}, "sites": [["Ag", "1a", 0, 0, 0], ["Cu", "1d", "1/3", "2/3", 0.5], ["Fe", "2i", "2/3", "1/3", 0.2606], ["O", "2g", 0, 0, 0.1749], ["O", "2h", "1/3", "2/3", 0.347]], "relaxed_in": "r²SCAN+U (U = 2.5 eV on Fe)", "starting_structure": "a calculated one from the Open Quantum Materials Database"}, "ground_state": {"method": "r²SCAN+U", "program": "dft", "energy_above_hull_meV_per_atom": 59}, "notes_on_the_results": {"notes": ["By their coarse meshes of k-points, the list's energies can be several meV off.", "Spins are opposed in 1/3 of the Fe–Fe pairs at 3.04 Å.", "This is the lowest state found from 14 collinear starts. The list's distances and energies, per Fe, are from rougher runs with fewer k-points, on the structure relaxed from parallel spins. With the two compared states relaxed and with the full k-points, this state lies 12.5 meV per Fe below parallel spins. The list leaves out further states, from −6.5 up.", "In its magnetic order, a distortion strains the crystal by up to 0.2%, which is averaged out in the structure that is given."]}}